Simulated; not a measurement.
{"formula": "CaCr(PO4)2", "space_group": "C2/m", "property": "electric field gradients and quadrupole couplings", "method": {"name": "r²SCAN+U (U = 1 eV on Cr)", "program": "dft", "known_error": "In our tests on 74 crystals, none a known magnet or with a U, 83 quadrupole couplings lay typically 10% from the measured ones, but small ones can be far off, and in four salts with nearly degenerate d orbitals Fe's Mössbauer splittings were mostly 1.6 to 3 times too large."}, "notes": ["The gradients are for atoms at rest. Vzz is the tensor's principal value of largest size. A coupling is the size of eQVzz/h, for the isotope's tabulated quadrupole moment Q (Stone, IAEA, INDC(NDS)-0833, 2021). A site's number counts its element's sites in the structure's order.", "The gradients are those of the magnetic state, whose order, uneven filling of the orbitals or slight distortion can give a site a gradient or an asymmetry that the structure's symmetry forbids. Where it makes a site's atoms differ, the largest is given. An NQR line leaves out the hyperfine field of that order, which would split it.", "The remaining notes are on the crystal's structure and ground state.", "r²SCAN+U can choose the wrong magnetic order, or give one to a crystal that really has none."], "caution": "The crystal's structure or ground state is in some doubt; see the notes after the results.", "values": {"sites": {"Ca": {"Vzz_1e21_V_per_m2": -3.86, "asymmetry": 0.74, "isotope": "43Ca", "quadrupole_coupling_size_MHz": 3.81, "highest_NQR_line_MHz": 0.768}, "Cr": {"Vzz_1e21_V_per_m2": 7.23, "asymmetry": 0.49, "isotope": "53Cr", "quadrupole_coupling_size_MHz": 26.2, "highest_NQR_line_MHz": 13.6}, "P": {"Vzz_1e21_V_per_m2": -3.02, "asymmetry": 0.6}, "O1": {"Vzz_1e21_V_per_m2": 8.59, "asymmetry": 0.44, "Vzz_axis": "at 13° to its shortest bond (to P)", "isotope": "17O", "quadrupole_coupling_size_MHz": 5.32, "highest_NQR_line_MHz": 1.54}, "O2": {"Vzz_1e21_V_per_m2": 7.64, "asymmetry": 0.26, "Vzz_axis": "towards a neighbouring P", "isotope": "17O", "quadrupole_coupling_size_MHz": 4.73, "highest_NQR_line_MHz": 1.4}, "O3": {"Vzz_1e21_V_per_m2": 9.69, "asymmetry": 0.47, "Vzz_axis": "at 13° to its shortest bond (to P)", "isotope": "17O", "quadrupole_coupling_size_MHz": 6.0, "highest_NQR_line_MHz": 1.73}}}, "structure": {"cell": {"a": 7.754, "b": 5.186, "c": 6.99, "beta": 93.07}, "sites": [["Ca", "2a", 0, 0, 0], ["Cr", "2c", 0, 0, 0.5], ["P", "4i", 0.3665, 0, 0.7227], ["O", "4i", 0.2345, 0, 0.5476], ["O", "4i", 0.292, 0, 0.9164], ["O", "8j", 0.0221, 0.2539, 0.2971]], "relaxed_in": "r²SCAN+U (U = 1 eV on Cr)", "starting_structure": "a calculated one from the Alexandria database"}, "ground_state": {"method": "r²SCAN+U", "program": "dft", "energy_above_hull_meV_per_atom": 13, "magnetic_order": "ferromagnetic", "kind_of_order_is_decided_in_this_method": false}, "notes_on_the_results": {"notes": ["By Löwdin's projections, O1's p orbital along the axis of Vzz holds 1.54 electrons, and the two across it 1.72 each on average; O2's p orbital along the axis of Vzz holds 1.57 electrons, and the two across it 1.76 each on average; O3's p orbital along the axis of Vzz holds 1.54 electrons, and the two across it 1.77 each on average. These counts move charge from anions to cations, so they compare only between sites with like neighbours, and to about 0.03 electron. In our tests such counts followed large changes of a gradient, but not always those of about 10%.", "The remaining notes are on the crystal's structure and ground state.", "The magnetic order is undecided, since the lowest states are too close to rank with confidence.", "The gap depends on the order: in r²SCAN+U and on the same k-points, another state, with opposed spins and no net moment, has a gap that is 0.29 eV wider.", "The electrons with a U may settle in several states, and this is the lowest that a search found in this cell.", "In our tests on oxides of tetravalent or pentavalent Cr, so narrow a gap in r²SCAN with a U was typically a quarter of HSE06's. So it may be several times too narrow, though the only one that we could set against measurement was too wide."]}, "run_times": {"this_property": ["r²SCAN+U single point with electric field gradients (12 atoms, 288 k-points, spin-polarised): 24 s on 16 vCPUs (AMD EPYC).", "r²SCAN+U single point (12 atoms, 288 k-points, spin-polarised): 16 s on 16 vCPUs (AMD EPYC).", "Together these used 11 vCPU-minutes."]}}